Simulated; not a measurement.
{"formula": "Na5Co3F12", "space_group": "P-62m", "property": "orbital make-up of the electronic states", "method": {"name": "r²SCAN+U (U = 2.3 eV on Co), with Löwdin's projections of the states", "program": "our DFT code", "known_error": "In our tests on eleven compounds of Cr to Ni, VASP's U, which acts on other orbitals than our DFT code's, gave the d states 1 to 9 points more of the valence edge, in one made the lowest empty state another band's, and moved the d states' centre up by up to 0.4 eV and the anion's p down by up to 0.6 in the five where those were compared, while another choice of orbitals often changes a share by 10 to 60% of itself."}, "notes": ["Our DFT code projects the states on free atoms' orbitals, made orthogonal by Löwdin's method, and our own script averages over energy, so counts and shares are approximate.", "A shell's centre is the mean energy of the middle 80% of its filled states, over all its element's atoms, and its marks are the means around their 10% and 90% points. Its count includes its share of the bonds, so a formally empty shell has one too.", "What a shell has below the lowest energy that is counted, as in the 2s bands of N, O and F, is left out, so its count can be short.", "Energies are from the Fermi level, and states are counted down to −12 eV. A shell may have gaps between its marks, so its centre is a mean and needn't be a level. Weight in a distant band can pull a mark far out, and the centre too.", "The U lowers the filled states of the shell that it acts on and raises the empty ones, so these figures depend on its size.", "Densities of states are of both spins, and are converged to about 5%, except beside narrow peaks and in dips. Those at the Fermi level are averaged over about 0.1 eV, so beside a steep edge they take in its tail.", "The rest of the states lies in shells that aren't named, such as most elements' outer s, or in no orbital, as between the atoms. Most metals' empty p shells aren't projected on, so their neighbours' counts and shares take in part of that weight.", "The remaining notes are on the crystal's structure and ground state.", "r²SCAN+U can choose the wrong magnetic order, or give one to a crystal that really has none."], "caution": "The crystal's structure or ground state is in some doubt; see the notes after the results.", "structure": {"cell": {"a": 9.308, "c": 3.173}, "sites": [["Na", "2c", "1/3", "2/3", 0], ["Na", "3f", 0.2887, 0, 0], ["Co", "3g", 0.6659, 0, 0.5], ["F", "3f", 0.5326, 0, 0], ["F", "3f", 0.8048, 0, 0], ["F", "6k", 0.2051, 0.4453, 0.5]], "relaxed_in": "r²SCAN+U (U = 2.3 eV on Co)", "starting_structure": "a calculated one from the Alexandria database"}, "values": {"filled_shells": {"Co 3d": {"electrons_per_atom": 7.0, "centre_eV": -3.59, "lower_mark_eV": -6.3, "upper_mark_eV": -0.7}, "F 2p": {"electrons_per_atom": 5.7, "centre_eV": -3.82, "lower_mark_eV": -5.6, "upper_mark_eV": -2.5}}, "states_at_the_fermi_level_per_eV_per_atom": 0.48, "mean_states_per_eV_per_atom_in_ranges_from_the_fermi_level": {"−1.5 to 0 eV": 0.28, "−0.3 to 0 eV": 0.34, "0 to 0.3 eV": 0.16, "0 to 1.5 eV": 0.032}, "shares_at_the_fermi_level_percent": {"Co 3d": 86, "F 2p": 14, "the rest": 1}, "states_at_the_fermi_level_per_eV_per_atom_of_its_element": {"Co 3d": 2.75, "F 2p": 0.11}}, "ground_state": {"method": "r²SCAN+U", "program": "our DFT code", "energy_above_hull_meV_per_atom": 16, "magnetic_order": "ferromagnetic", "kind_of_order_is_decided_in_this_method": false}, "notes_on_the_results": {"notes": ["Within 1.5 eV of the Fermi level the density of states, per eV and atom and averaged over about 0.1 eV, is highest (0.84) at −1.30 eV. It stays above half of that from −1.43 to −1.02 eV. Within 1.5 eV of the Fermi level it is lowest (0.000) at +1.40 eV.", "The remaining notes are on the crystal's structure and ground state.", "The magnetic order is undecided, since the lowest states are too close to rank with confidence.", "The electrons with a U may settle in several states, and this is the lowest that a search found in this cell.", "The crystal comes out as a metal with its U, which suits insulators: a U favours moments, and an order of charges or orbitals that would open a gap can be missed."]}, "run_times": {"this_property": ["Our DFT code, r²SCAN+U single point with density of states (20 atoms, 275 k-points, 1,344-point k-mesh for the density of states, spin-polarised): 1.9 min on 16 vCPUs (Intel Xeon)."]}}